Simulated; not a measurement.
{"formula": "C17H15BrO4", "space_group": "P-1", "property": "relaxed structure and formation energy", "method": {"name": "r²SCAN+rVV10", "program": "dft", "known_error": "On molecular and organic crystals with hydrogen in our tests, none with a Hubbard U, it put 14 formation energies 0.1 eV per atom below their measured enthalpies, and made volumes 5% too small, on average. Its competing phases and elements may have used any of our builds. Put on one zero, their energies agreed within 0.13 meV per atom in nine of ten, but about one magnetic run in fifty ended in another state."}, "notes": ["The hull is built from a list of measured and predicted phases of these elements, in the same method. Most of those were relaxed by a learned potential and then loosely by DFT, which in a few left the potential's cell as it was.", "The formation energy leaves out zero-point energy, which matters with so much hydrogen.", "The cohesive energy is relative to free atoms, and not to free molecules.", "An organic compound can lie far above the hull and still keep, since its bonds change only over high barriers.", "The groups are judged by their atoms' distances, and leave out bonds to metals.", "A label such as C1 counts that element's sites, in the structure's order.", "The formation energy is relative to graphite, H₂ molecules, O₂ molecules and solid Br₂.", "Our list of phases has no other structure of this formula, so none was compared.", "In a crystal of molecules, the gap in r²SCAN+rVV10 was typically 35 to 45% narrower than by G₀W₀ in our tests."], "values": {"formation_energy_eV_per_atom": -0.199, "energy_above_hull_meV_per_atom": 231, "cohesive_energy_eV_per_atom": 5.04, "band_gap_eV": 3.77, "gap_is_direct": false, "least_direct_gap_eV": 3.8, "density_g_per_cm3": 1.63, "volume_Å3_per_atom": 10.01, "magnetic_order": "none", "covalent_groups_of_non_metals_per_formula_unit": {"C17H15BrO4": 1}, "dimensions_of_bonding": 0, "is_polar": false, "nearest_neighbours_Å": {"C–H": 1.08, "C–O": 1.21, "C–C": 1.39, "C–Br": 1.9}, "neighbours": {"C1, C2, C6, C7, C8, C10, C11, C16 and C17": "1 H at 1.08 to 1.09 Å and 2 C at 1.39 to 1.40 Å (C–C–C 118 to 120°)", "C3 and C12": "2 H at 1.09 to 1.10 Å (109 to 110° apart), 1 O at 1.42 Å and 1 C at 1.52 Å (O–C–C 108°)", "C4": "1 H at 1.10 Å, 2 O at 1.41 Å and 1 C at 1.50 Å", "C5 and C14": "3 C at 1.39 to 1.50 Å", "C9": "1 H at 1.09 Å, 1 O at 1.44 Å and 2 C at 1.52 Å", "C13": "2 O at 1.21 and 1.35 Å and 1 C at 1.47 Å", "C15": "2 C at 1.39 Å (122° apart) and 1 Br at 1.90 Å", "H1, H2, H3, H4, H5, H6, H7, H8, H9, H10, H11, H12, H13, H14 and H15": "1 C at 1.08 to 1.10 Å", "O1, O2 and O3": "2 C at 1.35 to 1.44 Å (111 to 116° apart)", "O4": "1 C at 1.21 Å", "Br": "1 C at 1.90 Å"}, "lowest_mixture_of_other_formulas": [{"formula": "C", "share_of_atoms": 0.419}, {"formula": "(H3O)Br·3H2O", "space_group": "P2_1", "share_of_atoms": 0.378, "formation_energy_eV_per_atom": -0.999, "structure_is_from": "the Materials Project"}, {"formula": "CH4", "space_group": "I-43m", "share_of_atoms": 0.203, "formation_energy_eV_per_atom": -0.258, "structure_is_from": "the Materials Project"}], "energy_above_that_mixture_meV_per_atom": 231}, "structure": {"cell": {"a": 7.874, "b": 9.901, "c": 10.303, "alpha": 112.35, "beta": 90.42, "gamma": 93.51}, "sites": [["C", "2i", 0.0539, 0.4012, 0.1628], ["C", "2i", 0.0655, 0.2503, 0.1105], ["C", "2i", 0.0907, 0.8516, 0.3721], ["C", "2i", 0.1439, 0.6507, 0.1682], ["C", "2i", 0.1584, 0.488, 0.1124], ["C", "2i", 0.18, 0.185, 0.0063], ["C", "2i", 0.2174, 0.3811, 0.4819], ["C", "2i", 0.225, 0.5309, 0.516], ["C", "2i", 0.2536, 0.9293, 0.3502], ["C", "2i", 0.2713, 0.4223, 0.007], ["C", "2i", 0.2818, 0.2712, 0.9538], ["C", "2i", 0.2867, 0.8737, 0.1943], ["C", "2i", 0.3045, 0.1643, 0.5293], ["C", "2i", 0.3079, 0.3232, 0.5633], ["C", "2i", 0.3249, 0.6211, 0.6317], ["C", "2i", 0.408, 0.4163, 0.679], ["C", "2i", 0.4177, 0.5664, 0.7138], ["H", "2i", -0.0154, 0.184, 0.1514], ["H", "2i", -0.0185, 0.8784, 0.3212], ["H", "2i", 0.0358, 0.5479, 0.7568], ["H", "2i", 0.0386, 0.6806, 0.1157], ["H", "2i", 0.0679, 0.8797, 0.4832], ["H", "2i", 0.1415, 0.3089, 0.3913], ["H", "2i", 0.1575, 0.5769, 0.4524], ["H", "2i", 0.1892, 0.0673, 0.9653], ["H", "2i", 0.1835, 0.9005, 0.1375], ["H", "2i", 0.3502, 0.4898, 0.9668], ["H", "2i", 0.3594, 0.9071, 0.406], ["H", "2i", 0.3679, 0.2215, 0.8701], ["H", "2i", 0.4077, 0.9204, 0.174], ["H", "2i", 0.4814, 0.3698, 0.7393], ["H", "2i", 0.4972, 0.6389, 0.8021], ["O", "2i", 0.1105, 0.6983, 0.3128], ["O", "2i", 0.2392, 0.0847, 0.3989], ["O", "2i", 0.2968, 0.7192, 0.1449], ["O", "2i", 0.3558, 0.11, 0.6085], ["Br", "2i", 0.3346, 0.8259, 0.6744]], "relaxed_in": "r²SCAN+rVV10", "before_relaxation": {"source": "a measured one from the Crystallography Open Database", "space_group": "P-1", "cell": {"a": 8.117, "b": 9.977, "c": 10.737, "alpha": 113.47, "beta": 90.49, "gamma": 93.98}, "sites": [["C", "2i", 0.0599, 0.3972, 0.1583], ["C", "2i", 0.0701, 0.2461, 0.1052], ["C", "2i", 0.1013, 0.8493, 0.3709], ["C", "2i", 0.1463, 0.6466, 0.1698], ["C", "2i", 0.1587, 0.4845, 0.1145], ["C", "2i", 0.1842, 0.1833, 0.0085], ["C", "2i", 0.2288, 0.3822, 0.4808], ["C", "2i", 0.234, 0.5307, 0.5165], ["C", "2i", 0.2564, 0.9277, 0.3509], ["C", "2i", 0.2673, 0.4172, 0.014], ["C", "2i", 0.2781, 0.2683, 0.9613], ["C", "2i", 0.2874, 0.8699, 0.2003], ["C", "2i", 0.3038, 0.1644, 0.5274], ["C", "2i", 0.3076, 0.3253, 0.561], ["C", "2i", 0.3214, 0.6224, 0.6335], ["C", "2i", 0.3941, 0.4195, 0.6774], ["C", "2i", 0.401, 0.5683, 0.7151], ["H", "2i", 0.004, 0.1881, 0.1401], ["H", "2i", 0.0106, 0.8726, 0.3289], ["H", "2i", 0.0201, 0.5597, 0.7746], ["H", "2i", 0.0543, 0.6746, 0.1266], ["H", "2i", 0.0852, 0.8788, 0.4648], ["H", "2i", 0.1695, 0.318, 0.4002], ["H", "2i", 0.1821, 0.5692, 0.4611], ["H", "2i", 0.1915, 0.0809, 0.9741], ["H", "2i", 0.1982, 0.8935, 0.1557], ["H", "2i", 0.338, 0.4768, 0.984], ["H", "2i", 0.3448, 0.9097, 0.4], ["H", "2i", 0.3493, 0.2242, 0.8901], ["H", "2i", 0.3875, 0.9153, 0.1864], ["H", "2i", 0.4488, 0.378, 0.7307], ["H", "2i", 0.4589, 0.6326, 0.7958], ["O", "2i", 0.1177, 0.695, 0.3089], ["O", "2i", 0.2428, 0.0837, 0.3985], ["O", "2i", 0.2938, 0.7146, 0.1483], ["O", "2i", 0.349, 0.1125, 0.6022], ["Br", "2i", 0.3285, 0.8265, 0.6804]]}}, "measured": ["Measured at 300 K: a = 8.117 Å, b = 9.977 Å, c = 10.737 Å, α = 113.47°, β = 90.49° and γ = 93.98° (Mocerino et al., Acta Crystallographica E, 2004; COD 2203449). The relaxed volume is 6.8% smaller. In the measured cell, the relaxed fractional coordinates put every atom but H within 0.14 Å of its measured place, and every H within 0.32 Å. A measured place of H is often rough, above all where it was found with X-rays, which hardly see H and put it too near the atom that it is bonded to."], "notes_on_the_results": {"notes": ["DFT reaches this structure both by itself and after a learned potential has taken the relaxation's first steps. No distortion of lower symmetry was looked for, except any that an order of spins or orbitals brings, so the crystal may be unstable against one.", "Its volume ends 7% smaller than in the measured structure from which it began. The calculation leaves out thermal and zero-point expansion.", "The strongest bonds, judged by their lengths, form separate C₁₇H₁₅O₄Br groups, and the shortest contact between those is H–O at 2.24 Å. Between atoms other than H it is O–Br at 3.13 Å.", "No moments survive from a start with parallel spins.", "The band gap is indirect, from the zone-boundary point k = (0.5, 0, −0.5) to Γ. The least direct gap lies at the zone-boundary point k = (0.5, 0, −0.5). Here k is in the reciprocal axes of the conventional cell."]}, "run_times": {"relaxation_and_ground_state": ["The learned potential PET-MAD, first guess at the structure, which DFT may not use (74 atoms): 30 s on 4 vCPUs (Intel Xeon).", "r²SCAN+rVV10 single point, 2 runs (74 atoms, 12 k-points, spin-polarised): 11 to 17 s each on 16 vCPUs (AMD EPYC).", "r²SCAN+rVV10 relaxation, 4 runs (74 atoms): from 15 s (12 k-points, 6 steps) to 53 s (60 k-points, 2 steps) on 16 vCPUs, summing to 2.0 min.", "r²SCAN+rVV10 single point with band energies, 2 runs (74 atoms, 18 k-points): 14 s (bands at 16 k-points) and 27 s (bands at 69 k-points) on 16 vCPUs (AMD EPYC).", "Together these used 53 vCPU-minutes."]}}